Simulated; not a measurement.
{"formula": "CsDyZnTe3", "space_group": "Cmcm", "property": "relaxed structure and ground state", "method": {"name": "optB86b-vdW", "program": "VASP 6.6.1", "in_general": "The crystal is relaxed with density functional theory in VASP, a plane-wave PAW code, using optB86b-vdW, a nonlocal van der Waals functional, with spin. DFT starts from a learned potential's guess (PET-MAD or PET-OMat) where that lies near the starting structure, and from the starting structure too where the guess goes far. A few collinear magnetic orders are tried wherever a moment survives, and the relaxation keeps the starting symmetry unless such an order lowers it. All this is at 0 K, for perfectly ordered crystals, without zero-point energy, spin–orbit coupling or a Hubbard U. VASP gives the energies, forces and stresses, and our own optimiser moves the atoms and the cell, with the stress corrected for the finite cutoff.", "caveats": ["Holding 4f in the core can leave false steps in formation energy against La and Lu, which keep it in the valence. We haven't measured them in optB86b-vdW. A frozen 4f shell overstates the lanthanides' contraction. In our r²SCAN tests against measured cells, insulators' volumes were typically 2% too large with Pr or Nd and 1 to 2% too small with Dy to Tm, against 0.5% too large with Y, La or Lu.", "Spin–orbit coupling, which is left out, may narrow this gap. In our tests on 257 tellurides, pooled over methods from PBE and r²SCAN to hybrids and G₀W₀, it took 0.2 eV off the gap in the median, and up to 0.6.", "Our PAW files hold the 4f electrons of Dy in the core, as those of a trivalent ion, so its 4f moments and levels are left out unless a method treats that shell by name."]}, "notes": ["Dy is calculated as trivalent, with its 4f electrons held in the core, so their moment and levels are left out.", "Holding 4f in the core can leave false steps in formation energy against La and Lu, which keep it in the valence. We haven't measured them in optB86b-vdW. A frozen 4f shell overstates the lanthanides' contraction. In our r²SCAN tests against measured cells, insulators' volumes were typically 2% too large with Pr or Nd and 1 to 2% too small with Dy to Tm, against 0.5% too large with Y, La or Lu."], "values": {"volume_Å3_per_atom": 35.23, "density_g_per_cm3": 5.84, "formation_energy_eV_per_atom": -1.118, "band_gap_eV": 1.3, "least_direct_gap_eV": 1.3, "magnetic_order_without_4f_moments": "none"}, "structure": {"cell": {"a": 4.374, "b": 16.689, "c": 11.582}, "sites": [["Cs", "4c", 0, 0.2544, 0.25], ["Dy", "4a", 0, 0, 0], ["Zn", "4c", 0, 0.5402, 0.25], ["Te", "4c", 0, 0.94, 0.25], ["Te", "8f", 0, 0.3758, 0.5554]], "relaxed_in": "optB86b-vdW", "starting_structure": "a measured one from the Crystallography Open Database", "before_relaxation": {"space_group": "Cmcm", "cell": {"a": 4.384, "b": 16.709, "c": 11.619}, "sites": [["Cs", "4c", 0, 0.2558, 0.25], ["Dy", "4a", 0, 0, 0], ["Zn", "4c", 0, 0.5395, 0.25], ["Te", "4c", 0, 0.9411, 0.25], ["Te", "8f", 0, 0.3773, 0.5566]]}}, "measured": ["Measured at 153 K: a = 4.384 Å, b = 16.709 Å and c = 11.619 Å (Yao et al., Inorganic Chemistry, 2004; COD 4312033). The relaxed volume is 0.7% smaller. In the measured cell, the relaxed fractional coordinates put every atom within 0.03 Å of its measured place."], "notes_on_the_results": {"notes": ["Relaxed CsDyZnTe₃: space group Cmcm, 12 atoms in the primitive cell, 35.23 Å³ per atom, 5.84 g/cm³", "Neighbours: Cs has 8 Te (2 at 3.79, 4 at 3.82 and 2 at 4.08 Å). Dy has 6 Te (2 at 3.06 and 4 at 3.08 Å) [DyTe₆ octahedron]. Zn has 4 Te (2 at 2.65 and 2 at 2.75 Å) [ZnTe₄ tetrahedron, angles 105 to 116°]. Te1 has 2 Zn at 2.75 Å (105° apart), 2 Dy at 3.06 Å and 2 Cs at 3.79 Å. Te2 has 1 Zn at 2.65 Å, 2 Dy at 3.08 Å and 3 Cs (2 at 3.82 and 1 at 4.08 Å). The shortest Dy–Zn distance is 3.69 Å.", "Formation energy: −1.118 eV per atom, from bcc Cs (space group Im-3m), hcp Dy (space group P6_3/mmc), hcp Zn (space group P6_3/mmc) and trigonal Te (space group P3_121).", "Magnetism: no moments survive from a start with parallel spins. Dy's 4f moment is left out, since its 4f electrons are held in the core.", "Band gap (optB86b-vdW): 1.30 eV, direct, at Γ. Spin–orbit coupling, which is left out, may narrow this gap. In our tests on 257 tellurides, pooled over methods from PBE and r²SCAN to hybrids and G₀W₀, it took 0.2 eV off the gap in the median, and up to 0.6."]}, "run_times": {"this_calculation": ["VASP, optB86b-vdW single point (12 atoms, 12 k-points, spin-polarised, light settings): 56 s on 16 vCPUs (Intel Xeon).", "The learned potential PET-OMat, finite-difference Hessian to precondition DFT's relaxation, 2 runs (12 atoms): 8 to 10 s each on 4 vCPUs (AMD EPYC).", "VASP, optB86b-vdW relaxation, 2 runs (12 atoms): 3.1 min (12 k-points, 4 steps) and 4.3 min (81 k-points, 3 steps) on 16 vCPUs (Intel Xeon).", "VASP, optB86b-vdW single point with band energies (12 atoms, 24 k-points, bands at 57 k-points): 3.5 min on 16 vCPUs (AMD EPYC).", "Together these used 3.2 vCPU-hours."]}}